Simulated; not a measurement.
{"formula": "Li3Mg2RuO6", "space_group": "C2/m", "property": "effective masses", "method": {"name": "r²SCAN without spin–orbit coupling or phonons, as the bare bands' conductivity masses, averaged over each edge's carriers at 300 K", "program": "The DFT code and BoltzTraP2 26.3.1"}, "notes": ["A carrier's mass is the harmonic mean over directions.", "The distance to the next band is the least at one k-point, among the states within 0.1 eV of the edge.", "The moments are held in their order, which a real crystal may have lost at 300 K. Another order, even of nearly the same energy, can halve or double a heavy mass.", "The remaining notes are on the crystal's structure and ground state.", "A non-collinear magnetic order, of which none was calculated, may be lower.", "r²SCAN can choose the wrong magnetic order, or give one to a crystal that really has none."], "caution": "Some of these results are doubtful; see the notes after them.", "values": {"electron_mass_mₑ": 5.3, "electron_masses_by_direction_mₑ": {"at 3° from a": 2.2, "along b": 17, "at 3° from the normal to the ab plane": 24}, "electron_density_of_states_mass_mₑ": 11, "effective_density_of_conduction_states_at_300_K_per_cm3": 9.5e+20, "distance_to_the_next_conduction_band_of_its_spin_eV": 0.01, "hole_mass_mₑ": 3.2, "hole_masses_by_direction_mₑ": {"at 14° from [10−1]": 1.8, "at 15° from [101]": 4.6, "along b": 6.3}, "hole_density_of_states_mass_mₑ": 3.4, "effective_density_of_valence_states_at_300_K_per_cm3": 1.6e+20, "distance_to_the_next_valence_band_of_its_spin_eV": 0.18}, "structure": {"cell": {"a": 5.128, "b": 8.882, "c": 5.101, "beta": 109.62}, "sites": [["Li", "2a", 0, 0, 0], ["Li", "4g", 0, 0.3383, 0], ["Mg", "4h", 0, 0.1669, 0.5], ["Ru", "2d", 0, 0.5, 0.5], ["O", "4i", 0.2585, 0, 0.7282], ["O", "8j", 0.2351, 0.3413, 0.7308]], "relaxed_in": "r²SCAN", "starting_structure": "a calculated one from the Alexandria database"}, "ground_state": {"method": "r²SCAN", "program": "dft", "energy_above_hull_meV_per_atom": 0, "magnetic_order": "antiferromagnetic"}, "notes_on_the_results": {"notes": ["The gap of these bands, 1.49 eV, is well under HSE06's, 2.83, so their edges may be other states than the real ones, or have other shapes.", "The magnetic cell is twice as large as the crystal's primitive cell. That folds the bands, so the next band can be the same one, brought from another wavevector.", "The remaining notes are on the crystal's structure and ground state.", "Without a U, the gap in r²SCAN of a compound with moments on an open d shell can be several times too narrow.", "The ground state leaves out spin–orbit coupling, which is strong on Ru, and can change or remove the moments, and with them the order and any gap."], "on_the_method": {"known_error": "We have no test on magnets or on bands as narrow as its electrons' and holes', whose masses depend strongly on the functional, and whose real carriers often hop as small polarons."}}, "run_times": {"this_property": ["r²SCAN single point with band energies, 5 runs (24 atoms, 256 k-points, spin-polarised): from 16 s (bands at 18 k-points) to 2.1 min (bands at 320 k-points) on 16 vCPUs, summing to 3.9 min.", "BoltzTraP2, band interpolation and Boltzmann transport (24 atoms, 12 bands, 363 irreducible k-points): 12 s on 4 vCPUs (AMD EPYC).", "Together these used 63 vCPU-minutes."]}}